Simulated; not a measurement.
{"formula": "C10H10N4PtS4", "space_group": "P-1", "property": "refractive index and optical absorption", "method": {"name": "r²SCAN+rVV10 by independent particles, moved to HSE06's gap, without excitons, local fields, phonons or spin–orbit coupling", "program": "dft", "known_error": "In our tests on three crystals of molecules or rare-gas atoms the refractive index was 6 to 9% too high, partly because their relaxed cells are denser than the measured ones."}, "notes": ["If p, d or f levels of Pt form a band edge, spin–orbit coupling mixes them, which can brighten a weak or forbidden transition, though not one that parity forbids, and can shrink the spread between polarisations.", "The onsets rest on HSE06's gap, which is too narrow in such crystals, and leave out excitons, which lower a real edge and so take back much of that error, or reverse it. In our two tests, that gap lay 0.3 and 0.4 eV above the measured edge of absorption.", "Coordinates of k are in the reciprocal axes of the conventional cell."], "caution": "The crystal's structure or ground state is in some doubt; see the notes after the results.", "values": {"refractive_index_at_long_wavelengths": 2.36, "electronic_permittivity": 5.57, "refractive_index_at_589_nm": 1.97, "refractive_index_at_589_nm_by_polarisation": {"at 6° from b": 1.23, "at 11° from a": 1.56, "nearly perpendicular to the ab plane": 2.91}, "birefringence_at_long_wavelengths": 0.534, "birefringence_at_589_nm": 1.683, "abbe_number": null, "onset_of_direct_absorption_at_1_per_μm_eV": 0.91, "onset_above_band_gap_eV": 0.01, "onset_of_direct_absorption_at_10_per_μm_eV": 1.03, "direct_absorption_at_589_nm_per_μm": 19, "efficiency_of_an_ideal_solar_cell_0.5_μm_thick_by_direct_absorption_percent": 25.4}, "structure": {"cell": {"a": 6.627, "b": 8.351, "c": 13.46, "alpha": 100.99, "beta": 104.11, "gamma": 96.26}, "sites": [["Pt", "1a", 0, 0, 0], ["Pt", "1d", 0.5, 0, 0], ["C", "2i", 0.0454, 0.5931, 0.2006], ["C", "2i", 0.0887, 0.3086, 0.1916], ["C", "2i", 0.094, 0.4753, 0.3601], ["C", "2i", 0.1128, 0.1686, 0.2427], ["C", "2i", 0.2033, 0.061, 0.4002], ["C", "2i", 0.2344, 0.3662, 0.4098], ["C", "2i", 0.3211, 0.8819, 0.6456], ["C", "2i", 0.3832, 0.9565, 0.7536], ["C", "2i", 0.4082, 0.2318, 0.7186], ["C", "2i", 0.4244, 0.1265, 0.7896], ["N", "2i", 0.0933, 0.4571, 0.25], ["N", "2i", 0.1735, 0.1963, 0.347], ["N", "2i", 0.2686, 0.8152, 0.5571], ["N", "2i", 0.3967, 0.3216, 0.6619], ["H", "2i", 0.0687, 0.5559, 0.6358], ["H", "2i", 0.0542, 0.7012, 0.2617], ["H", "2i", 0.0511, 0.9876, 0.3927], ["H", "2i", 0.1133, 0.4374, 0.854], ["H", "2i", 0.1584, 0.6192, 0.1563], ["H", "2i", 0.1541, 0.6037, 0.4008], ["H", "2i", 0.2205, 0.3659, 0.4887], ["H", "2i", 0.282, 0.1126, 0.4828], ["H", "2i", 0.2994, -0.02, 0.366], ["H", "2i", 0.3997, 0.4092, 0.4148], ["S", "2i", 0.0574, 0.2819, 0.0606], ["S", "2i", 0.0681, 0.974, 0.1695], ["S", "2i", 0.404, 0.822, 0.8375], ["S", "2i", 0.5025, 0.2221, 0.9217]], "relaxed_in": "r²SCAN+rVV10", "starting_structure": "a measured one from the Crystallography Open Database"}, "ground_state": {"method": "r²SCAN+rVV10", "program": "dft", "energy_above_hull_meV_per_atom": 247, "magnetic_order": "none"}, "notes_on_the_results": {"notes": ["Every transition is moved up by 0.45 eV, which makes the least direct gap 0.90 eV, as in HSE06. That is also its band gap.", "The transition across r²SCAN+rVV10's least direct gap, at the zone-boundary point k = (0.5, −0.5, 0), is forbidden or nearly so: its Kane energy 2|p|²/m is under 0.01 eV. The first transition at that point whose mean Kane energy is 1 eV or more lies 2.45 eV higher.", "Some polarisation reaches 1 per μm at 0.90 eV, and at 0.99 eV all of them do, a spread of 0.09 eV. The first polarisation lies at 46° from a and the last at 39° from a, 86° apart.", "Up to 8 eV, the mean ε₂, smoothed by 0.1 eV, has 7 peaks, of which the lowest in energy and the most prominent are 3.4 at 1.0 eV, 3.6 at 2.1 eV, 2.8 at 3.4 eV and 6.0 at 5.2 eV.", "Light of 589 nm lies above the direct gap, so the index there is the real part of a complex one, which we haven't tested and which can change fast with the wavelength. The mean index doesn't rise from 656 nm to 486, where it is 2.63 and 1.42, so it has no Abbe number.", "Sunlight (AM1.5G) offers 52.1 mA/cm² above the band gap of 0.90 eV, of which a film 500 nm thick on a mirror, with no reflection at its front, absorbs 45.2. With only the radiative loss of a perfect absorber with that gap, a film's efficiency would be 25.4%.", "Spin–orbit coupling, which is left out, narrows the band gap by 0.07 eV, but hardly changes the least direct one.", "The remaining notes are on the crystal's structure and ground state.", "In r²SCAN+rVV10, a gap as narrow as this crystal's is often half the real one, or less."]}, "run_times": {"this_property": ["HSE06 single point with band energies (58 atoms, 16 k-points, bands at 5 k-points): 39 s on 32 vCPUs (AMD EPYC).", "HSE06 single point (58 atoms, 16 k-points): 18 s on 32 vCPUs (AMD EPYC).", "r²SCAN+rVV10 single point with independent-particle optics (58 atoms, 64 k-points, 279 bands, k·p interpolation between the k-points): 68 s on 16 vCPUs (AMD EPYC).", "r²SCAN+rVV10 single point with independent-particle optics (58 atoms, 64 k-points, 1 k-point for the optics, 75 empty bands): 78 s on 16 vCPUs (Intel Xeon).", "Together these used 69 vCPU-minutes."]}}